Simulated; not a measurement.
{"formula": "Sr4Se3S", "space_group": "R-3m", "property": "refractive index and optical absorption", "method": {"name": "r²SCAN+rVV10 by independent particles, moved to HSE06's gap, without excitons, local fields, phonons or spin–orbit coupling", "program": "dft", "known_error": "In our tests on 54 crystals with direct gaps over 1.2 eV, it missed the refractive index measured below the gap by 3% on average, while Abbe numbers were about a quarter too high, and absorption near the edge was often only half the measured."}, "notes": ["The onsets share the error of HSE06's gap. In our tests on 150 semiconductors to which it gave 1 to 4 eV, HSE06 missed the measured gap by 0.3 eV on average, and was up to about 1 eV too narrow in ionic ones.", "Coordinates of k are in the reciprocal axes of the conventional cell.", "The remaining notes are on the crystal's structure and ground state.", "The gap in r²SCAN+rVV10 is typically 20 to 30% too narrow, by our tests."], "caution": "Some of these results are doubtful; see the notes after them.", "structure": {"cell": {"a": 4.373, "c": 42.869}, "sites": [["Sr", "6c", 0, 0, 0.127], ["Sr", "6c", 0, 0, 0.3757], ["Se", "3a", 0, 0, 0], ["Se", "6c", 0, 0, 0.2486], ["S", "3b", 0, 0, 0.5]], "relaxed_in": "r²SCAN+rVV10", "starting_structure": "a calculated one from the Materials Project"}, "values": {"refractive_index_at_long_wavelengths": 2.15, "electronic_permittivity": 4.61, "refractive_index_at_589_nm": 2.24, "birefringence_at_long_wavelengths": 0.001, "birefringence_at_589_nm": 0.001, "abbe_number": 16, "onset_of_direct_absorption_at_1_per_μm_eV": 3.7, "onset_above_band_gap_eV": 0.61, "onset_of_direct_absorption_at_10_per_μm_eV": 3.87, "direct_absorption_at_589_nm_per_μm": 0, "efficiency_of_an_ideal_solar_cell_0.5_μm_thick_by_direct_absorption_percent": 0.4}, "ground_state": {"method": "r²SCAN+rVV10", "program": "dft", "energy_above_hull_meV_per_atom": 4, "magnetic_order": "none"}, "notes_on_the_results": {"notes": ["Every transition is moved up by 0.54 eV, which makes the least direct gap 3.70 eV, as in HSE06. The band gap in HSE06 is 3.09 eV, and without phonons nothing is absorbed between the two.", "The transition across r²SCAN+rVV10's least direct gap, at the zone-boundary point k = (0, 0.5, 1), is allowed: its Kane energy 2|p|²/m is 1.93 eV, as a mean over polarisations (2.9 across c and 0.00 along c). Another strong transition lies only 0.05 eV higher, and isn't counted.", "The polarisations' onsets lie close together: their spread, from where one reaches 1 per μm to where all do, is 0.04 eV.", "Up to 11 eV, the mean ε₂, smoothed, has peaks of 6.8 at 6.8 eV and 6.9 at 7.7 eV.", "Sunlight (AM1.5G) offers 1.4 mA/cm² above the band gap of 3.09 eV, of which a film 500 nm thick on a mirror, with no reflection at its front, absorbs 0.2 by direct transitions. With only the radiative loss of a perfect absorber with that gap, a film's efficiency would be 0.4%. With so indirect a gap a real film also absorbs with a phonon's help, as silicon does, and could be far more efficient.", "Spin–orbit coupling, which is left out, narrows the least direct gap by 0.11 eV, and may move the onsets by as much."]}, "run_times": {"this_property": ["HSE06 single point with band energies (8 atoms, 49 k-points, bands at 3 k-points): 17 s on 16 vCPUs (AMD EPYC).", "r²SCAN+rVV10 single point with independent-particle optics, 2 runs (8 atoms, 100 k-points): 20 s (1 k-point for the optics, 38 empty bands) and 2.6 min (63 empty bands) on 4 vCPUs (AMD EPYC).", "Together these used 16 vCPU-minutes."]}}